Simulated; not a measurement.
{"formula": "Li2Te2O5", "space_group": "P2_1/c", "property": "orbital make-up of the electronic states", "method": {"name": "r²SCAN+rVV10, with Löwdin's projections of the states", "program": "our DFT code", "known_error": "In our tests on 61 crystals, our DFT code and VASP agreed within 0.05 eV on a centre and 1 point on a share nine times in ten, but another choice of orbitals often changes a share by 10 to 60% of itself, and typically moves a centre by 0.1 eV, or by 0.3 for an early metal's d and 0.7 for a metal's p."}, "notes": ["Our DFT code projects the states on free atoms' orbitals, made orthogonal by Löwdin's method, and our own script averages over energy, so counts and shares are approximate.", "A shell's centre is the mean energy of the middle 80% of its filled states, over all its element's atoms, and its marks are the means around their 10% and 90% points. Its count includes its share of the bonds, so a formally empty shell has one too.", "What a shell has below the lowest energy that is counted, as in the 2s bands of N, O and F, is left out, so its count can be short.", "Energies are from the valence-band top, and states are counted down to −12 eV, or −17 for Te 5s. A shell may have gaps between its marks, so its centre is a mean and needn't be a level. Weight in a distant band can pull a mark far out, and the centre too.", "The shares of the highest filled and the lowest empty state are means over any states that are degenerate with them. Those within 0.3 eV can differ, since a flatter band nearby can outweigh that state.", "The rest of the states lies in shells that aren't named, such as most elements' outer s, or in no orbital, as between the atoms. Most metals' empty p shells aren't projected on, so their neighbours' counts and shares take in part of that weight.", "These states are calculated without spin–orbit coupling, which would split Te 5p.", "The remaining notes are on the crystal's structure and ground state.", "The gap in r²SCAN+rVV10 is typically 20 to 30% too narrow, by our tests."], "structure": {"cell": {"a": 10.273, "b": 4.66, "c": 12.115, "beta": 123.03}, "sites": [["Li", "4e", 0.075, 0.2129, 0.4883], ["Li", "4e", 0.0767, 0.6952, 0.8266], ["Te", "4e", 0.3065, 0.1873, 0.8773], ["Te", "4e", 0.3065, 0.6901, 0.6526], ["O", "4e", 0.1105, 0.2261, 0.3427], ["O", "4e", 0.1125, 0.7156, 0.0069], ["O", "4e", 0.2402, 0.6745, 0.2912], ["O", "4e", 0.244, 0.1769, 0.1726], ["O", "4e", 0.3832, 0.5085, 0.5475]], "relaxed_in": "r²SCAN+rVV10", "starting_structure": "a measured one from the Crystallography Open Database"}, "values": {"filled_shells": {"Te 5s": {"electrons_per_atom": 1.3, "centre_eV": -8.15, "lower_mark_eV": -10.7, "upper_mark_eV": -0.7}, "Te 5p": {"electrons_per_atom": 1.9, "centre_eV": -4.27, "lower_mark_eV": -6.6, "upper_mark_eV": -1.0}, "O 2p": {"electrons_per_atom": 5.1, "centre_eV": -2.64, "lower_mark_eV": -6.0, "upper_mark_eV": -0.9}}, "shares_within_0.3_eV_of_the_valence_band_top_percent": {"O 2p": 68, "Te 5p": 15, "Te 5s": 14, "the rest": 4}, "shares_within_0.3_eV_of_the_conduction_band_bottom_percent": {"Te 5p": 54, "O 2p": 25, "Te 5s": 2, "the rest": 19}, "shares_of_the_highest_filled_state_percent": {"O 2p": 70, "Te 5p": 15, "Te 5s": 13, "the rest": 2}, "shares_of_the_lowest_empty_state_percent": {"Te 5p": 56, "O 2p": 25, "the rest": 19}}, "ground_state": {"method": "r²SCAN+rVV10", "program": "our DFT code", "energy_above_hull_meV_per_atom": 0, "magnetic_order": "none"}, "run_times": {"this_property": ["Our DFT code, r²SCAN+rVV10 single point with density of states (36 atoms, 54 k-points, 432-point k-mesh for the density of states): 90 s on 16 vCPUs (AMD EPYC)."]}}